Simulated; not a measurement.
{"formula": "TbZnSn", "space_group": "P6_3/mmc", "property": "surface energy and work function", "of": {"face": "(0 0 0 1)", "termination": "half a plane of Tb, with Sn at 1.84 Å beneath it as cut"}, "method": {"name": "r²SCAN on a slab", "program": "our DFT code", "known_error": "In our r²SCAN tests, work functions were 0.2 eV too low on average and up to 0.7 (37 faces of 16 crystals), and five elements' mean surface energies within 21% of measurement; compounds' are untested."}, "notes": ["The surface stress is rough: in our test on one face of a metal, it went from 0.8 to 1.9 N/m with the mesh and the thickness.", "The cut leaves half of one plane on each side, and a face that ends in a whole plane can have very different values.", "The cut breaks 17.4 Tb–Sn (3.17 Å) and 17.4 Tb–Zn (3.65 Å) bonds per nm², for the two new faces together.", "The slab is bare and stoichiometric. A learned potential (PET-OMat) chose its cut and starting positions, from which r²SCAN relaxed it. A reconstruction may have been missed, and no other thickness was tried.", "The values leave out spin–orbit coupling.", "The remaining notes are on the crystal's structure and ground state.", "Tb is calculated as trivalent, with its 4f electrons held in the core, so their moment and levels are left out. Its PAW file is pslibrary's, regenerated with an added f projector that was set by agreement with VASP.", "The ground state's values with spin–orbit coupling are our DFT code's without it, plus the changes that VASP finds in r²SCAN, since our DFT code can't add it with our PAW files that hold 4f electrons in the core."], "structure": {"cell": {"a": 4.46, "c": 16.099}, "sites": [["Tb", "2a", 0, 0, 0], ["Tb", "2b", 0, 0, 0.25], ["Zn", "4f", "1/3", "2/3", 0.161], ["Sn", "4f", "1/3", "2/3", 0.6146]], "relaxed_in": "r²SCAN", "starting_structure": "a calculated one from the Materials Project", "slab": {"atoms": 24, "thickness_A": 16.1, "surface_cell": {"a": 4.46, "b": 7.73, "gamma": 90.0}}}, "values": {"surface_energy_J_per_m2": 1.28, "work_function_eV": 2.2, "tensile_surface_stress_averaged_over_directions_N_per_m": -0.4, "outer_atoms_move_out_from_slab_middle_A": {"Tb": -0.46}}, "ground_state": {"method": "r²SCAN", "program": "our DFT code", "energy_above_hull_meV_per_atom": 0, "magnetic_order_without_4f_moments": "none"}, "notes_on_the_results": {"notes": ["Another cut of this face gives 1.41 J/m², as the mean of its two sides."]}, "run_times": {"this_property": ["The learned potential PET-OMat, first guess at the structure, which DFT may not use (12 atoms): 7 s on 4 vCPUs (Intel Xeon).", "The learned potential PET-OMat, screening and relaxations of candidate slabs, 3 runs (at most 112 atoms): from 33 s (1 face) to 4.7 min (14 faces) on 16 vCPUs (AMD EPYC), summing to 6.0 min.", "Our DFT code, r²SCAN relaxation in a fixed cell, 5 runs (cell with vacuum): from 15 s (12 atoms, 81 k-points, 5 steps) to 1.8 min (36 atoms, 27 k-points, 8 steps) on 16 vCPUs (AMD EPYC), summing to 5.2 min.", "Our DFT code, r²SCAN single point, 8 runs: from 9 s (12 atoms, 845 k-points) to 76 s (48 atoms, 39 k-points, cell with vacuum) on 16 vCPUs (AMD EPYC), summing to 6.1 min.", "Our DFT code, r²SCAN single point (12 atoms, 169 k-points, cell with vacuum): 38 s on 4 vCPUs (AMD EPYC).", "Together these used 4.7 vCPU-hours.", "These runs were for 5 cuts of its faces together."]}}